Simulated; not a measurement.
{"formula": "ZnGe(SO4)3", "space_group": "R3c", "property": "band gap under pressure", "method": {"name": "r²SCAN, from cells of slightly less and more volume with the shape and atoms relaxed, at 0 K", "program": "dft", "known_error": "In our tests of r²SCAN on nine mostly stiff crystals without moments, the gap's dE/d ln V was on average 1.0 eV from the measured one and its dE/dP 7 meV per GPa, though a soft crystal's error per GPa can be many times that."}, "notes": ["The remaining notes are on the crystal's structure and ground state.", "The gap in r²SCAN is typically 20 to 30% too narrow, by our tests."], "caution": "The crystal's structure or ground state is in some doubt; see the notes after the results.", "structure": {"cell": {"a": 7.963, "c": 23.209}, "sites": [["Zn", "6a", 0, 0, 0.0047], ["Ge", "6a", 0, 0, 0.1988], ["S", "18b", 0.0545, 0.3668, 0.2712], ["O", "18b", 0.0791, 0.2276, 0.5623], ["O", "18b", 0.0938, 0.2137, 0.2485], ["O", "18b", 0.0953, 0.478, 0.6231], ["O", "18b", 0.1925, 0.4379, 0.3225]], "relaxed_in": "r²SCAN", "starting_structure": "a calculated one from the Materials Project"}, "values": {"gap_slope_with_pressure_meV_per_GPa": 169, "gap_slope_with_log_volume_eV": -10.9, "least_direct_gap_slope_with_log_volume_eV": -11.0, "hydrostatic_bulk_modulus_GPa": 64.8}, "ground_state": {"method": "r²SCAN", "program": "dft", "energy_above_hull_meV_per_atom": 3, "band_gap_eV": 3.67, "magnetic_order": "none"}, "notes_on_the_results": {"notes": ["With 2% less and more volume (steps of 0.02 in ln V), and the shape and atoms relaxed, the pressure changes by +1.34 and −1.26 GPa, which is a bulk modulus of 64.8 GPa. Each 1% of volume changes a by 0.56% and c by −0.11%.", "The r²SCAN gap changes by +216 meV when squeezed and by −222 meV when stretched, so dE/d ln V is −10.94 eV and dE/dP is 168.8 meV per GPa.", "The least direct gap changes by +214 meV when squeezed and by −224 meV when stretched, so its dE/d ln V is −10.95 eV and its dE/dP is 169.0 meV per GPa.", "The remaining notes are on the crystal's structure and ground state.", "The crystal's relaxation moved far from the starting structure."]}, "run_times": {"this_property": ["r²SCAN relaxation in a fixed cell, 5 runs (34 atoms, 108 k-points): from 14 s (1 step) to 44 s (7 steps) on 16 vCPUs (AMD EPYC), summing to 2.6 min.", "r²SCAN single point with band energies, 3 runs (34 atoms, 25 k-points, bands at 15 k-points): 11 to 12 s each on 16 vCPUs (AMD EPYC), summing to 34 s.", "Together these used 51 vCPU-minutes."]}}